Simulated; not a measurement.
{"formula": "Ga2S3", "space_group": "P6_1", "property": "point defect", "of": {"defect": "S on Ga's site", "site": ["Ga", "6a", 0.0183, 0.364, 0.6636]}, "method": {"name": "r²SCAN supercell at one k-point, searched from several starting structures in PBEsol, corrected for its size, and set against HSE06's band edges", "program": "VASP 6.6.1, with our DFT code for the band edges and the permittivity, and pydefect 0.10.1 for the correction", "known_error": "This sort of defect wasn't checked systematically, but donors' levels deeper than 0.1 eV were 0.4 eV from measured ones on average, and anion vacancies' 0.6 eV, and localised holes were up to 0.8 eV too deep; formation energies were 0.5 eV off for Schottky and Frenkel pairs, nearly all in halides, and a like calculation of neutral oxygen vacancies was 0.8 eV off."}, "notes": ["The remaining notes are on the crystal's structure and ground state.", "The gap in r²SCAN is typically 20 to 30% too narrow, by our tests."], "structure": {"cell": {"a": 6.477, "c": 18.14}, "sites": [["Ga", "6a", 0.0055, 0.3316, 0], ["Ga", "6a", 0.0183, 0.364, 0.6636], ["S", "6a", 0.0014, 0.3457, 0.872], ["S", "6a", 0.0149, 0.3337, 0.5363], ["S", "6a", 0.0138, 0.6744, 0.7113]], "relaxed_in": "r²SCAN", "starting_structure": "a calculated one from the Materials Cloud three-dimensional crystals database, as copied in the data set Massive Atomic Diversity"}, "values": {"host_band_gap_eV": 2.93, "stable_charges": [1, 0, -1, -2, -3], "transition_levels": [{"charges": "+1/0", "above_valence_band_eV": 0.87, "below_conduction_band_eV": 2.06}, {"charges": "0/-1", "above_valence_band_eV": 1.03, "below_conduction_band_eV": 1.89, "kind": "hole localised at the defect"}, {"charges": "-1/-2", "above_valence_band_eV": 1.99, "below_conduction_band_eV": 0.94}, {"charges": "-2/-3", "above_valence_band_eV": 2.03, "below_conduction_band_eV": 0.89}], "formation_energy_with_fermi_level_at_valence_band_top_eV": {"+2": 1.4, "+1": 1.0, "0": 1.87, "-1": 2.9, "-2": 4.89, "-3": 6.92}, "formation_energy_with_fermi_level_in_mid_gap_eV": 1.44, "growth_for_these_energies": {"favours_the_defect": "most", "chemical_potentials_from_elements_at_0_K_eV": {"S": 0.0, "Ga": -2.03}, "in_equilibrium_with": ["elemental S"]}, "opposite_growth": {"chemical_potentials_from_elements_at_0_K_eV": {"S": -0.95, "Ga": -0.6}, "in_equilibrium_with": ["solid GaS from the Materials Project"], "adds_to_formation_energy_eV": 2.38}, "unpaired_electrons": {"+1": 0, "0": 1, "-1": 0, "-2": 1, "-3": 0}, "capture_of_a_carrier": {"charge_before": 0, "captures": "electron", "zero_phonon_line_eV": 1.89, "relaxation_energy_eV": 0.63, "mean_phonon_energy_meV": 31, "huang_rhys_factor": 20.1, "classical_barrier_to_nonradiative_capture_eV": 0.64, "emission_peak_if_radiative_eV": 1.27, "emission_width_at_300_K_eV": 0.45}}, "ground_state": {"method": "r²SCAN", "program": "our DFT code", "energy_above_hull_meV_per_atom": 0, "magnetic_order": "none"}, "notes_on_the_results": {"notes": ["Charges from +3 to −3 were calculated, in a supercell of 90 atoms whose images lie 11.2 Å apart. There, at one mean-value k-point, away from Γ, VASP relaxed 27 defect structures with PBEsol, and then, with r²SCAN, the best at each charge that the defect held. A relaxation stops, often at its first step in the second functional, once it is predicted to gain under 4 meV more in the first or 8 meV in the second, and that gain is counted. One that runs out of steps may have up to 50 meV left. The size correction (after Kumagai and Oba) uses a static permittivity of 8.5 to 10.9 by axis. Of two sites it is on the one that is lowest at a charge of +3, by 0.12 eV in PBEsol. Its other charges were started only there, and on another site its levels may differ.", "Aligned by the mean electrostatic potential, HSE06's valence-band top lies 0.42 eV below r²SCAN's, and its conduction-band bottom 0.20 eV above r²SCAN's, whose gap is 2.31 eV with the supercell's settings. Unless it is said below, a deep level stays put while those edges move, so its depth changes by that edge's shift.", "At the level (0/−1) the hole is localised on and around one S (one with 2 Ga neighbours). Its energy is taken from the orbital that it empties, in the distorted cell with that orbital filled, since r²SCAN would spread it out, and moves with the valence-band top from r²SCAN to HSE06.", "At a charge of +1, it has 3 S at 2.02 to 2.20 Å, where Ga had 4 S at 2.20 to 2.34 Å (of which 1 S is now 3.73 Å away), and lies 1.3 Å off the site, and one Ga atom has moved 1.0 Å away from the defect's site. At a charge of −1, it has 3 S at 1.99 to 2.51 Å, where Ga had 4 S at 2.20 to 2.34 Å (of which 1 S is now 3.25 Å away), and lies 0.9 Å off the site. At a charge of −2, with one unpaired electron and 76% of the atoms' spin on two S, it has 1 S at 1.98 Å, where Ga had 4 S at 2.20 to 2.34 Å (of which 3 S are now 2.94 to 3.20 Å away), and lies 1.2 Å off the site. At a charge of −3, it has 1 S at 2.04 Å and 1 Ga at 2.29 Å, where Ga had 4 S at 2.20 to 2.34 Å (of which 3 S are now 2.96 to 3.49 Å away), and lies 1.4 Å off the site, and one Ga atom has moved 1.4 Å towards the defect's site. At a charge of 0 the defect has the localised hole. 33% of its orbital is on one S, with 40% in all on two more S nearby. The first S's 2 bonds to Ga, of 2.23 to 2.27 Å, change by between −0.01 and +0.04 Å. Another bond of 2.46 Å, between two S, shortens by 0.33 Å.", "At a charge of 0 the defect can capture an electron from the conduction-band bottom, which frees 1.89 eV. The atoms then move, by 4.3 amu^½ Å in mass-weighted distance, and give 0.63 eV to phonons, so the emission peaks at 1.27 eV. Of that relaxation, 0.10 eV is the correction for the cell's size, mostly for the ions' polarisation beyond it. The motion and its forces are only those within the cell. By the forces that set off that motion, the phonons' mean energy is 31 meV, and so the Huang–Rhys factor is 20. That makes the band 0.33 eV wide at half its height in the cold, and 0.45 eV at 300 K. The two states' parabolas cross 0.64 eV up, which is the classical barrier to capture without light. Any error in HSE06's gap passes into these energies. Stiff modes rule the phonons' mean energy, so the Huang–Rhys factor is a lower bound. In our tests in GaN, this method's emission peaks were 0.15 to 0.9 eV too low.", "With the Fermi level less than 0.62 eV below the conduction-band bottom its energy is below zero, so it would form until it had pushed the Fermi level back.", "At a charge of +2, where it isn't stable, the last carriers may be the band's own, which only so small a cell holds near the defect. The charges 0 and −2 are stable by 0.08 eV at most, which is within this method's error, so they may not all be stable. Only the nearest neighbours are listed, so longer bonds may be left out. HSE06 often makes so wide a gap too narrow, by a few tenths of an eV or, in the widest, by over 2 eV, so levels may lie further from one edge or both than is given, and one just inside the true gap may be missed. The edges' error also passes into the formation energies of charged states, and of those with a shallow or localised carrier."]}, "run_times": {"this_property": ["Our DFT code, r²SCAN single point (30 atoms, 32 k-points): 25 s on 4 vCPUs (AMD EPYC).", "Our DFT code, HSE06 single point with band energies (30 atoms, 32 k-points, bands at 2 k-points): 3.2 min on 32 vCPUs (AMD EPYC).", "Our DFT code, r²SCAN single point with band energies (30 atoms, 50 k-points, bands at 4 k-points): 13 s on 16 vCPUs (AMD EPYC).", "Our DFT code, r²SCAN DFPT Γ-point phonons, permittivity and Born charges with their ground state (30 atoms, 50 k-points, further k-points of its own for the field's response): 4.8 min on 16 vCPUs (AMD EPYC).", "pydefect, finite-size charge corrections, 35 runs: 2 to 4 s each on 4 vCPUs, summing to 80 s.", "Its runs, timed or not, include those on the perfect crystal, and any on an element, but not those behind its hull of competing phases."]}}